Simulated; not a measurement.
{"material": "amorphous SiO₂/largely crystalline HfO₂ with an oxide layer of 75% Tl and 25% Lu", "family": "dipole layers between amorphous silica and largely crystalline hafnia", "design": {"dopant": "Tl", "codopant": "Lu", "share": 25}, "added_cations_1e14_per_cm2": {"Lu": 1.81, "Tl": 5.44}, "method": "Learned potentials made this structure. NEP89 quenched the two films, and PET-MAD relaxed them, and then, with every mass set to 25 u, melted the middle of the stack at 5000 K, held it at 3200 K for 4.5 ps, cooled it to 1400 K in 9 ps and then to 100 K, and relaxed it. r²SCAN at 500 eV (PAW, Γ point, dipole correction) then relaxed it for up to 12 steps, towards 0.12 eV/Å. Atoms tagged 0 stayed where the potentials put them, and those tagged 2 moved as one body. The undoped stacks' and crystalline oxides' values were calculated beforehand in the DFT code, with the same PAW files. A threshold shift is the vacuum step of a blank, which is the same stack with a layer of HfO₂, less this stack's.", "check_against_measurements": "This method missed its check: for six elements, differences between mean shifts were 0.32 V off, where 0.25 was allowed and predicting no change gives 0.44. That supports a large change's direction, and not its size. The other quantities are unchecked. No measured shift was compared for Lu. No measured shift was compared for Tl.", "limits": "There is no silicon channel, gate metal or fixed charge, and the layer was put at the interface by hand. The potentials have no explicit long-range electrostatics. PET-MAD's energies favour large dipoles more than r²SCAN's do, so it probably exaggerates differences between layers. The slab's free faces can set its gap. The melt's height is fixed by an assumed volume for each oxide, which the added thickness mostly repeats.", "note": "This is one small glass. Its step scatters from glass to glass by 0.6 to 1.2 V, depending on the layer, so only the mean of many is a prediction. A state's shares are as the DFT code divides it among the atoms, and another division would give other shares.", "zero_of_the_shifts": "The blank only adds HfO₂ to HfO₂, which should shift nothing, yet its vacuum step lies 0.26 ± 0.05 V from that of the stack with no layer, for an unknown cause. So the zero of these shifts is unsure by about that much, and those from the blank were mostly more negative than the measured ones.", "threshold_shift_of_all_cells_V": {"mean": -0.872, "standard_error": 0.071, "cells": 125, "mean_from_the_stack_with_no_layer": -0.607}, "r2SCAN": {"vacuum_step_hafnia_less_silica_eV": -2.619, "slab_gap_eV": 3.203, "highest_filled_state_shares": {"O": 0.9, "Si": 0.05, "Hf": 0.0, "Tl": 0.01, "Lu": 0.04}, "lowest_empty_state_shares": {"O": 0.4, "Si": 0.0, "Hf": 0.58, "Tl": 0.02, "Lu": 0.0}, "threshold_shift_V": 1.237, "largest_force_left_eV_per_angstrom": 0.097, "dopants": {"Lu": {"effective_coordination_number": 5.34, "oxygen_bond_angstrom": 2.195, "share_of_its_oxygens_on_Si": 0.5, "share_of_its_oxygens_on_Hf": 0.5}, "Tl": {"effective_coordination_number": 3.7, "oxygen_bond_angstrom": 2.668, "share_of_its_oxygens_on_Si": 0.62, "share_of_its_oxygens_on_Hf": 0.38}}, "Si_O_Si_bridges": 45, "oxygens_on_one_Si": 7, "O_O_bonds": 0}, "structure_from_the_learned_potentials": {"cell_angstrom": [10.5, 10.5, 29.0], "elements": "O O O O O O O O Si O Si O O O Si O Si O O Si O Si O O Si Si Si O O O Si O O O Si O Si O O O Si O O O O O O O O Si Si Si Si O Si O O O O Si O O Si O Si O Si O O O Si Si Hf O O Hf Hf O O O O Hf O O O O O Hf O Hf O O O O Hf O O Hf O Hf O Hf O O O O O O Hf O O O O Hf Hf Hf O Hf O O Hf O O O Hf O Hf O O O Hf Hf O O Hf O Hf O O O Hf O Hf O O O O Tl O Lu Lu Tl Tl O Tl Tl Tl O", "tags": "00101010110110110010100000011110010101010110100010100010111100111010101121212222121221211112112121121212221122221211212211212212212211211112121111111111111111", "positions_angstrom": [[5.346, 7.885, 5.43], [6.791, 5.822, 5.83], [8.028, 9.98, 10.36], [0.037, 2.566, 6.646], [5.841, 6.031, 11.963], [3.437, 4.273, 8.065], [8.4, 6.291, 11.968], [1.665, 0.792, 5.677], [2.281, 8.427, 10.493], [7.696, 2.022, 10.115], [1.586, 2.216, 6.44], [7.3, 5.066, 9.858], [1.412, 7.399, 11.486], [2.336, 8.826, 7.176], [8.257, 0.711, 9.308], [0.457, 2.206, 11.022], [7.77, 0.373, 6.278], [4.191, 5.452, 5.806], [7.571, 3.805, 12.117], [1.474, 7.513, 7.652], [5.59, 2.284, 11.8], [8.383, 5.905, 6.1], [7.542, 0.557, 7.874], [5.347, 9.317, 7.626], [9.937, 8.491, 5.89], [5.214, 8.133, 8.741], [2.143, 9.734, 5.815], [0.678, 4.802, 11.956], [3.201, 8.878, 11.976], [3.889, 8.214, 9.796], [0.406, 0.586, 10.523], [5.153, 6.782, 7.825], [8.458, 3.424, 7.965], [3.443, 0.95, 12.377], [2.932, 2.97, 8.88], [5.25, 10.423, 10.714], [5.375, 6.476, 6.228], [8.27, 8.816, 12.724], [8.534, 5.994, 7.725], [2.302, 6.032, 13.602], [9.028, 3.075, 6.467], [7.854, 1.019, 12.497], [9.847, 4.519, 9.754], [8.937, 9.77, 5.979], [10.328, 7.001, 13.453], [9.098, 7.178, 5.353], [3.725, 9.862, 5.374], [1.899, 6.135, 6.873], [9.906, 0.719, 9.224], [8.52, 4.809, 8.835], [8.562, 10.157, 11.869], [2.922, 4.879, 6.634], [5.168, 9.394, 5.998], [10.449, 7.977, 7.344], [7.193, 2.288, 11.642], [0.84, 8.941, 5.111], [6.406, 7.993, 9.759], [1.613, 10.02, 10.253], [10.156, 10.447, 11.849], [0.521, 3.842, 10.638], [6.382, 10.398, 5.564], [2.355, 1.893, 7.826], [1.077, 6.319, 12.611], [3.857, 2.15, 9.916], [3.585, 9.978, 13.132], [8.192, 1.866, 5.77], [4.504, 1.241, 11.131], [2.261, 3.598, 5.842], [1.634, 7.522, 9.218], [8.988, 4.465, 5.615], [8.742, 7.263, 13.215], [7.207, 5.315, 11.466], [3.903, 2.461, 23.464], [1.983, 9.909, 17.823], [2.614, 4.214, 23.834], [5.462, 7.916, 18.525], [1.238, 4.213, 22.364], [0.116, 9.464, 22.068], [7.895, 5.957, 21.874], [7.89, 9.458, 21.873], [5.101, 9.51, 13.498], [3.9, 9.461, 23.465], [3.779, 4.684, 19.049], [5.369, 5.962, 22.066], [5.054, 7.712, 23.885], [9.61, 4.529, 16.629], [2.642, 9.462, 21.882], [5.587, 4.059, 18.41], [4.605, 2.27, 18.831], [0.195, 4.12, 18.249], [4.837, 0.52, 16.568], [7.86, 7.71, 23.826], [6.392, 6.087, 18.368], [3.768, 7.481, 19.484], [1.237, 7.714, 22.366], [6.886, 9.402, 18.175], [2.609, 0.712, 23.836], [2.63, 9.292, 19.753], [1.357, 4.242, 20.228], [3.906, 5.961, 23.462], [1.656, 0.636, 20.137], [6.489, 4.213, 22.359], [4.466, 9.847, 19.159], [10.3, 7.714, 23.889], [5.056, 4.212, 23.887], [2.612, 7.714, 23.838], [9.61, 9.751, 18.059], [1.383, 7.783, 20.25], [9.148, 9.461, 23.457], [2.645, 5.965, 21.881], [0.118, 2.464, 22.068], [5.364, 9.464, 22.069], [6.663, 4.1, 20.168], [9.15, 2.463, 23.458], [3.419, 9.734, 16.35], [8.345, 9.376, 19.63], [5.052, 0.713, 23.889], [0.288, 0.734, 18.52], [7.858, 0.714, 23.822], [10.298, 0.713, 23.886], [8.13, 3.195, 16.528], [2.707, 9.963, 14.519], [7.861, 4.215, 23.835], [6.678, 7.788, 20.272], [6.481, 0.714, 22.357], [7.892, 2.471, 21.874], [5.733, 0.689, 18.369], [0.121, 5.965, 22.073], [10.303, 4.211, 23.888], [8.419, 2.04, 15.103], [1.235, 0.713, 22.364], [9.15, 5.961, 23.46], [9.469, 2.269, 18.041], [1.243, 5.816, 18.073], [6.484, 7.713, 22.356], [6.849, 0.749, 20.181], [2.365, 6.01, 19.693], [7.987, 7.059, 14.608], [4.435, 8.111, 16.765], [2.644, 2.46, 21.882], [7.887, 6.03, 19.803], [5.366, 2.464, 22.069], [8.227, 2.365, 19.811], [9.117, 4.355, 19.536], [9.084, 7.499, 19.419], [1.874, 3.819, 9.784], [7.029, 2.339, 18.137], [9.903, 7.469, 16.508], [9.443, 0.732, 20.097], [2.782, 2.664, 19.712], [5.384, 8.424, 11.506], [3.815, 4.528, 12.097], [0.042, 2.088, 13.942], [6.319, 4.123, 16.534], [7.072, 10.092, 15.037], [5.857, 6.154, 14.781], [2.806, 5.439, 15.761], [1.451, 2.508, 18.068]]}, "structure_after_r2SCAN": {"cell_angstrom": [10.5, 10.5, 29.0], "elements": "O O O O O O O O Si O Si O O O Si O Si O O Si O Si O O Si Si Si O O O Si O O O Si O Si O O O Si O O O O O O O O Si Si Si Si O Si O O O O Si O O Si O Si O Si O O O Si Si Hf O O Hf Hf O O O O Hf O O O O O Hf O Hf O O O O Hf O O Hf O Hf O Hf O O O O O O Hf O O O O Hf Hf Hf O Hf O O Hf O O O Hf O Hf O O O Hf Hf O O Hf O Hf O O O Hf O Hf O O O O Tl O Lu Lu Tl Tl O Tl Tl Tl O", "tags": "00101010110110110010100000011110010101010110100010100010111100111010101121212222121221211112112121121212221122221211212211212212212211211112121111111111111111", "positions_angstrom": [[5.346, 7.885, 5.43], [6.791, 5.822, 5.83], [8.008, 9.993, 10.375], [0.037, 2.566, 6.646], [5.884, 6.048, 11.985], [3.437, 4.273, 8.065], [8.431, 6.337, 11.882], [1.665, 0.792, 5.677], [2.288, 8.416, 10.492], [7.679, 2.028, 10.113], [1.586, 2.216, 6.44], [7.284, 5.056, 9.846], [1.533, 7.303, 11.513], [2.336, 8.826, 7.176], [8.244, 0.714, 9.309], [0.426, 2.197, 11.037], [7.77, 0.373, 6.278], [4.191, 5.452, 5.806], [7.634, 3.83, 12.101], [1.474, 7.513, 7.652], [5.598, 2.356, 11.822], [8.383, 5.905, 6.1], [7.542, 0.557, 7.874], [5.347, 9.317, 7.626], [9.937, 8.491, 5.89], [5.214, 8.133, 8.741], [2.143, 9.734, 5.815], [0.633, 4.772, 11.969], [3.192, 8.928, 11.972], [3.898, 8.23, 9.81], [0.391, 0.574, 10.536], [5.153, 6.782, 7.825], [8.458, 3.424, 7.965], [3.423, 1.027, 12.328], [2.932, 2.97, 8.88], [5.278, 10.494, 10.724], [5.375, 6.476, 6.228], [8.234, 8.845, 12.743], [8.534, 5.994, 7.725], [2.183, 5.936, 13.71], [9.028, 3.075, 6.467], [7.865, 1.056, 12.504], [9.841, 4.526, 9.758], [8.937, 9.77, 5.979], [10.298, 7.038, 13.42], [9.098, 7.178, 5.353], [3.725, 9.862, 5.374], [1.899, 6.135, 6.873], [9.891, 0.714, 9.24], [8.52, 4.809, 8.835], [8.55, 10.173, 11.873], [2.922, 4.879, 6.634], [5.168, 9.394, 5.998], [10.449, 7.977, 7.344], [7.2, 2.325, 11.635], [0.84, 8.941, 5.111], [6.4, 8.011, 9.771], [1.589, 10.002, 10.266], [10.141, 10.442, 11.864], [0.5, 3.825, 10.634], [6.382, 10.398, 5.564], [2.355, 1.893, 7.826], [1.047, 6.281, 12.633], [3.903, 2.202, 9.902], [3.532, 10.064, 13.094], [8.192, 1.866, 5.77], [4.526, 1.311, 11.128], [2.261, 3.598, 5.842], [1.635, 7.517, 9.224], [8.988, 4.465, 5.615], [8.704, 7.275, 13.168], [7.236, 5.335, 11.448], [3.668, 2.832, 23.389], [1.754, 10.255, 17.76], [2.38, 4.585, 23.759], [5.233, 8.272, 18.476], [1.003, 4.584, 22.289], [-0.119, 9.834, 21.993], [7.661, 6.327, 21.798], [7.655, 9.829, 21.798], [5.044, 9.625, 13.508], [3.665, 9.832, 23.39], [3.575, 5.047, 19.052], [5.134, 6.333, 21.991], [4.819, 8.082, 23.81], [9.402, 4.881, 16.532], [2.407, 9.832, 21.806], [5.35, 4.418, 18.338], [4.351, 2.627, 18.724], [-0.032, 4.478, 18.156], [4.614, 0.825, 16.488], [7.625, 8.081, 23.751], [6.16, 6.446, 18.316], [3.535, 7.855, 19.436], [1.002, 8.085, 22.291], [6.648, 9.766, 18.106], [2.374, 1.082, 23.761], [2.397, 9.656, 19.678], [1.102, 4.619, 20.15], [3.671, 6.332, 23.387], [1.414, 1.003, 20.072], [6.254, 4.584, 22.284], [4.237, 10.219, 19.114], [10.066, 8.085, 23.814], [4.821, 4.583, 23.812], [2.377, 8.085, 23.762], [9.371, 10.115, 17.988], [1.15, 8.142, 20.176], [8.914, 9.832, 23.382], [2.411, 6.336, 21.806], [-0.117, 2.834, 21.993], [5.13, 9.834, 21.994], [6.431, 4.456, 20.1], [8.916, 2.833, 23.383], [3.204, 10.026, 16.298], [8.117, 9.739, 19.539], [4.817, 1.083, 23.814], [0.044, 1.09, 18.449], [7.624, 1.085, 23.747], [10.064, 1.083, 23.811], [7.886, 3.568, 16.444], [2.591, 10.105, 14.436], [7.627, 4.585, 23.76], [6.447, 8.156, 20.21], [6.247, 1.084, 22.282], [7.657, 2.841, 21.799], [5.491, 1.048, 18.284], [-0.114, 6.335, 21.998], [10.068, 4.582, 23.813], [8.087, 2.392, 15.029], [1.0, 1.084, 22.289], [8.915, 6.331, 23.385], [9.226, 2.632, 17.962], [1.105, 6.116, 17.93], [6.25, 8.084, 22.281], [6.604, 1.131, 20.106], [2.138, 6.373, 19.602], [7.914, 6.994, 14.524], [4.222, 8.435, 16.734], [2.409, 2.83, 21.807], [7.655, 6.399, 19.727], [5.131, 2.834, 21.993], [7.983, 2.733, 19.731], [8.876, 4.731, 19.438], [8.858, 7.865, 19.382], [1.852, 3.79, 9.783], [6.786, 2.706, 18.055], [9.785, 7.634, 16.326], [9.21, 1.105, 20.031], [2.544, 3.032, 19.631], [5.394, 8.508, 11.506], [3.815, 4.687, 11.866], [-0.262, 2.443, 13.854], [6.086, 4.511, 16.463], [6.948, 10.369, 15.002], [5.612, 6.518, 14.689], [2.751, 5.066, 15.697], [1.22, 2.861, 17.984]]}, "run_times": ["melt and quench of 2 cells with the learned potential PET-MAD, 64 runs (158 atoms): 1,978 to 5,809 s each on 4 vCPUs (AMD EPYC, Intel Xeon).", "r²SCAN relaxation, 126 runs (158 atoms): 113 to 1,008 s each on 16 vCPUs (AMD EPYC, Intel Xeon).", "HSE06 single point, 3 runs (158 atoms): 393 to 486 s each on 16 vCPUs (AMD EPYC)."]}